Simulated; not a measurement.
{"material": "ZrFe₂ on 6H-SiC(000-1)", "family": "contacts to silicon carbide", "design": {"semiconductor": "6H-SiC", "face": "(000-1)", "contact": "ZrFe2"}, "name": "ZrFe₂ on 6H-SiC(000-1)", "semiconductor": "6H-SiC", "semiconductor_face": "(000-1)", "contact": "ZrFe2", "contact_structure": "relaxed from COD 1523305", "contact_space_group": "Fd-3m", "spin": "collinear, started from parallel moments", "terminating_element": null, "segregated_element": null, "method": "Periodic cells of alternating semiconductor and contact, each with two interfaces and its own orientation of the contact, which takes the strain. The learned potential PET-MAD chose each cell's endings and arrangement. Our DFT code then relaxed all but the semiconductor's middle in r²SCAN (PAW, 480 eV). A barrier joins r²SCAN's Fermi level to the bulk's HSE06 band edges through the electrostatic potential in that middle, with spin–orbit coupling in the valence edge. It is the named face's, and the interface energy is the mean of that face's and the opposite one's. The interface energy is against the bulk semiconductor and the strained contact, whose strain energy is r²SCAN's, at the chemical potentials given, which are in the middle of any range that is left free, and against the pure element for any added atoms. What any stress in that crystal adds to their difference is taken out. The comparison with measurements doesn't test that strain energy. The interface energy with no reservoir has each cell at the potentials that favour it least, of those that the two crystals allow. A relaxation has settled once its forces are under 0.12 eV/Å and the next step promises under 0.03 eV, or once they are under 0.35 eV/Å and two steps have gained under 0.03 eV.", "check_against_measurements": {"summary": "This method failed its comparison with measurements on such contacts. Against 8 published barriers of cleanly laid or reacted contacts on bare 6H-SiC, it was 0.39 eV off (root mean square), and 0.18 eV too high on average. Seven more, on oxygen-covered 3C-SiC, were 0.71 eV too low. Over all 15, the difference between two contacts was 0.51 eV off, which is worse than the 0.41 eV of predicting none, and had the right sign in only 12 of 23 pairs that differ by 0.2 eV or more. Most compounds, and interface energies, are unchecked. The calculated gaps are 0.11 to 0.14 eV under the measured ones in Hara's thesis (Kyoto University). So these values are this method's, and aren't known to be a real contact's.", "properties": {}}, "notes": ["with one cell, the barrier is that of the arrangement found, and another search could give a different one", "on this polar face the barrier is rough, as the potential's slope in the semiconductor's middle is followed in a straight line to the face", "every interface is clean and at 0 K; the search lets the outer 3 to 4 Å of each crystal mix, which for a reactive metal can take up most or all of the contact, as that may be only 11 Å thick", "the search is short and can miss the lowest arrangement, and the barriers have no image lowering or band bending", "the k-mesh is shifted to leave out the zone's centre, so states at a band's very edge aren't sampled; a negative barrier means that the Fermi level lies in the band, and its size is rough", "VASP supplied the band edges' small steps from the k-mesh to the true extrema, and the spin–orbit shift", "the search could add or remove outer atoms, so the element that meets the contact needn't be the one that usually ends this face"], "electron_barrier_eV": 1.35, "hole_barrier_eV": 1.56, "hse06_band_gap_eV": 2.91, "interface_energy_J_per_m2": 0.66, "interface_energy_with_no_reservoir_J_per_m2": 0.88, "values_are": "means over the cells", "cells_without_a_result": 1, "barrier_standard_error_eV": 0.27, "barrier_standard_error_is": "from the 0.27 eV by which such a contact's cells usually scatter", "chemical_potentials_against_the_elements_eV": {"Si": -0.36, "C": -0.36, "Zr": -0.31, "Fe": -0.15}, "cells": [{"contact_face": "(111)", "contact_strains_percent": [6.2, 6.2], "area_angstrom2": 24.6, "formula": "C28Fe12Si29Zr7", "electron_barrier_eV": 1.35, "hole_barrier_eV": 1.56, "interface_energy_J_per_m2": 0.66, "rough_electron_barrier_at_the_opposite_face_eV": 0.73, "k_mesh": [6, 6, 1], "largest_force_eV_per_angstrom": 0.232, "relaxation_settled": true, "thickest_mixed_layer_angstrom": 1.4, "contact_atoms": 19, "contact_atoms_over_3.6_angstrom_from_the_semiconductors": 7, "structure_from_the_learned_potential": {"lattice_angstrom": [[4.615, 2.664, 0.0], [-4.615, 2.664, 0.0], [3.541, 0.433, 35.513]], "species": ["Fe", "Fe", "Fe", "C", "Zr", "Zr", "Fe", "Si", "Si", "Si", "C", "C", "C", "Si", "Si", "Si", "C", "C", "C", "Si", "Si", "Si", "C", "C", "C", "Si", "Si", "Si", "C", "C", "C", "Si", "Si", "Si", "C", "C", "C", "Si", "Si", "Si", "C", "C", "C", "Si", "Si", "Si", "C", "C", "C", "Si", "Si", "Si", "C", "C", "C", "Si", "Si", "Si", "C", "C", "C", "Si", "Si", "Zr", "Fe", "Fe", "Fe", "Zr", "Fe", "Zr", "Fe", "Fe", "Fe", "Zr", "Fe", "Zr"], "cartesian_positions_angstrom": [[1.979, 1.931, -14.521], [-2.827, 1.706, -14.407], [-0.476, 0.561, -14.34], [-1.276, 2.061, -13.52], [0.007, 3.613, -12.579], [-3.068, 3.504, -12.456], [-1.547, 0.955, -11.979], [-0.028, 1.774, -10.367], [3.088, 1.801, -10.369], [1.559, 4.416, -10.348], [-3.075, 3.554, -9.791], [0.002, 3.553, -9.779], [3.078, 3.546, -9.725], [1.539, 0.892, -7.874], [0.0, 3.555, -7.865], [-1.537, 0.89, -7.842], [1.537, 2.665, -7.26], [-4.611, 2.666, -7.259], [-1.538, 2.67, -7.26], [-1.538, 2.668, -5.347], [0.004, -0.0, -5.347], [1.538, 2.663, -5.347], [1.539, 0.888, -4.726], [-1.538, 0.888, -4.73], [0.001, 3.552, -4.727], [1.538, 0.888, -2.831], [-1.538, 0.888, -2.831], [0.0, 3.553, -2.831], [0.0, 1.776, -2.204], [1.538, 4.441, -2.204], [-1.538, 4.441, -2.204], [0.0, 1.776, -0.317], [1.538, 4.441, -0.317], [-1.538, 4.441, -0.317], [-1.538, 2.664, 0.307], [0.0, 0.0, 0.307], [1.538, 2.664, 0.307], [-1.538, 2.664, 2.2], [0.0, 0.0, 2.2], [1.538, 2.664, 2.2], [0.0, 1.776, 2.831], [1.538, 4.441, 2.831], [-1.538, 4.441, 2.831], [0.0, 1.774, 4.719], [1.538, 4.438, 4.719], [-1.539, 4.439, 4.719], [1.538, 0.886, 5.346], [-1.538, 0.886, 5.348], [-0.0, 3.55, 5.348], [1.538, 0.884, 7.234], [-1.539, 0.884, 7.236], [0.0, 3.549, 7.24], [1.54, 2.658, 7.863], [0.001, -0.001, 7.863], [-1.541, 2.66, 7.864], [0.005, 5.307, 9.758], [1.521, 2.664, 9.758], [-1.525, 2.673, 9.758], [-0.0, 3.548, 10.378], [-1.538, 0.883, 10.367], [-3.076, 3.547, 10.392], [-1.537, 0.886, 12.236], [-3.073, 3.55, 12.295], [0.004, 3.553, 12.637], [-2.284, 2.174, 13.89], [2.343, 2.255, 13.89], [-0.049, 0.89, 13.891], [0.014, 3.55, 15.427], [-1.526, 0.889, 15.808], [-3.063, 3.55, 16.022], [-0.775, 4.891, 17.557], [-0.766, 2.202, 17.566], [1.559, 3.533, 17.569], [-3.062, 3.501, 18.894], [-0.01, 3.522, 19.368], [-1.562, 0.834, 19.866]]}, "structure_relaxed_in_r2scan": {"lattice_angstrom": [[4.615, 2.664, 0.0], [-4.615, 2.664, 0.0], [3.614, 0.2, 36.538]], "species": ["Fe", "Fe", "Fe", "C", "Zr", "Zr", "Fe", "Si", "Si", "Si", "C", "C", "C", "Si", "Si", "Si", "C", "C", "C", "Si", "Si", "Si", "C", "C", "C", "Si", "Si", "Si", "C", "C", "C", "Si", "Si", "Si", "C", "C", "C", "Si", "Si", "Si", "C", "C", "C", "Si", "Si", "Si", "C", "C", "C", "Si", "Si", "Si", "C", "C", "C", "Si", "Si", "Si", "C", "C", "C", "Si", "Si", "Zr", "Fe", "Fe", "Fe", "Zr", "Fe", "Zr", "Fe", "Fe", "Fe", "Zr", "Fe", "Zr"], "cartesian_positions_angstrom": [[1.935, 2.078, -14.696], [-2.962, 1.905, -14.759], [-0.411, 0.754, -14.53], [-1.467, 2.458, -13.839], [-0.007, 3.541, -12.664], [-3.08, 3.495, -12.42], [-1.651, 0.867, -12.49], [-0.05, 1.778, -10.384], [3.098, 1.832, -10.402], [1.574, 4.382, -10.376], [-3.075, 3.549, -9.809], [-0.006, 3.558, -9.764], [3.084, 3.552, -9.669], [1.54, 0.888, -7.895], [-0.007, 3.562, -7.867], [-1.544, 0.88, -7.816], [1.519, 2.656, -7.243], [-4.604, 2.67, -7.239], [-1.541, 2.669, -7.242], [-1.541, 2.666, -5.344], [0.004, 0.005, -5.345], [1.532, 2.665, -5.348], [1.539, 0.894, -4.721], [-1.542, 0.885, -4.723], [-0.004, 3.558, -4.724], [1.538, 0.888, -2.831], [-1.538, 0.888, -2.831], [0.0, 3.553, -2.831], [0.0, 1.776, -2.204], [1.538, 4.441, -2.204], [-1.538, 4.441, -2.204], [0.0, 1.776, -0.317], [1.538, 4.441, -0.317], [-1.538, 4.441, -0.317], [-1.538, 2.664, 0.307], [0.0, 0.0, 0.307], [1.538, 2.664, 0.307], [-1.538, 2.664, 2.2], [0.0, 0.0, 2.2], [1.538, 2.664, 2.2], [0.0, 1.776, 2.831], [1.538, 4.441, 2.831], [-1.538, 4.441, 2.831], [0.002, 1.772, 4.722], [1.533, 4.441, 4.722], [-1.536, 4.445, 4.722], [1.544, 0.888, 5.348], [-1.542, 0.893, 5.348], [-0.003, 3.547, 5.346], [1.54, 0.889, 7.237], [-1.539, 0.885, 7.238], [-0.004, 3.552, 7.236], [1.535, 2.665, 7.859], [0.003, 0.001, 7.857], [-1.541, 2.661, 7.86], [-0.003, 5.308, 9.756], [1.525, 2.673, 9.759], [-1.524, 2.676, 9.759], [0.002, 3.55, 10.391], [-1.536, 0.891, 10.363], [-3.082, 3.552, 10.371], [-1.532, 0.888, 12.24], [-3.08, 3.551, 12.25], [-0.002, 3.552, 12.654], [-2.31, 2.227, 14.019], [2.304, 2.214, 14.018], [0.011, 0.888, 14.024], [0.006, 3.551, 15.582], [-1.534, 0.885, 16.0], [-3.069, 3.551, 16.45], [-0.767, 4.894, 18.014], [-0.77, 2.203, 18.02], [1.55, 3.54, 18.016], [-3.078, 3.518, 19.516], [0.004, 3.546, 19.96], [-1.542, 0.848, 20.629]]}}], "notes_on_the_results": {"notes": ["the search could add or remove atoms at the chemical potentials given, as if from a reservoir, and the interface energy includes what that gained; had the two crystals been their only source, with pure elements left over, the same cells would give 0.88 J/m², or less if those elements reacted in turn", "the learned potential has this contact's own cell up to 4% from r²SCAN's, so its choice of cells is less sure", "the learned potential has no spin; in r²SCAN the moments were started parallel, and some may have turned over; no other start was tried, though another order may lie lower, and the real crystal may be antiferromagnetic or nonmagnetic"]}, "run_times": ["structure search with the learned potential PET-MAD, 2 runs (76 to 204 atoms): 936 to 1,316 s each on 16 vCPUs (AMD EPYC).", "r²SCAN relaxation in our DFT code (76 atoms): 628 s on 16 vCPUs (Intel Xeon).", "r²SCAN single point in our DFT code (76 atoms): 638 s on 16 vCPUs (Intel Xeon).", "r²SCAN relaxation of the bulk contact, strained and unstrained, in our DFT code (6 atoms): 109 s on 4 vCPUs (AMD EPYC)."]}